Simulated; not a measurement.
{"formula": "Mg3(BO3)2", "space_group": "Pnnm", "property": "phonon spectrum", "method": {"name": "harmonic phonons by finite displacements in r²SCAN", "program": "The DFT code for the forces and phonopy 4.13 for the interpolation, with our own scripts for the force constants and sums", "known_error": "In our tests of r²SCAN on insulators without moments, the highest optical frequency at Γ, without any longitudinal shift, was typically 1.3% from the measured one (91 crystals) and the entropy at 298 K 1.2% (62), with nine in ten within about 6 and 4%, but one soft polar mode was 30% too low."}, "notes": ["The force constants are from frozen waves at 8 distinct wavevectors, on a superlattice that is at least 8 Å across.", "The LO–TO splitting is from Born charges and ε∞ found by perturbation theory with r²SCAN.", "The optical frequencies at Γ are without the shift of the longitudinal modes.", "On a superlattice under 10 Å across the displacements may be off by 5% or more, since it has few of the long waves on which they rest.", "The sums over the modes are given whether or not the crystal survives to each temperature, and leave out anharmonicity and thermal expansion.", "An instability between the calculated wavevectors could be missed, as could a weak one to a uniform strain.", "The Debye temperature is that of a Debye spectrum with the same mean frequency, and can lie far from the usual one, which rests on the sound waves.", "The dispersion's lines are in the reciprocal axes of the conventional cell, and run from Γ up to the wave that doubles the primitive cell. A point with * is interpolated, which is least sure for the lowest branches, and can make a real mode imaginary. At ζ = 0 the longitudinal modes have their shift for that direction. On a superlattice under 10 Å across, a low mode with * can be off by half or more, as one was in our test of HfVGe.", "Wavevectors q are in the reciprocal axes of the conventional cell.", "The remaining notes are on the crystal's structure and ground state.", "The gap in r²SCAN is typically 20 to 30% too narrow, by our tests."], "values": {"has_imaginary_modes": false, "highest_frequency_cm-1": 1421, "optical_frequencies_at_gamma_cm-1": [155, 180, 194, 207, 215, 216, 256, 272, 273, 280, 282, 286, 297, 298, 308, 314, 315, 326, 330, 337, 341, 341, 360, 360, 363, 368, 392, 402, 406, 412, 423, 424, 424, 427, 429, 452, 458, 487, 502, 556, 583, 583, 610, 648, 648, 691, 699, 703, 705, 790, 790, 904, 905, 920, 931, 1165, 1189, 1190, 1270, 1281, 1287, 1309, 1327], "highest_longitudinal_frequency_at_gamma_cm-1": 1421, "frequencies_at_zone_boundary_cm-1": {"q = (0, 0, 1/2)": [87, 87, 106, 106, 168, 168, 234, 234, 253, 253, 257, 257, 285, 285, 294, 294, 304, 304, 311, 311, 320, 320, 333, 333, 336, 336, 361, 361, 402, 402, 404, 404, 427, 427, 429, 429, 446, 446, 473, 473, 500, 500, 571, 571, 598, 598, 648, 648, 698, 698, 701, 701, 790, 790, 904, 904, 925, 925, 1179, 1179, 1278, 1278, 1295, 1295, 1332, 1332], "q = (0, 1/2, 0)": [128, 128, 143, 143, 189, 189, 236, 236, 247, 247, 250, 250, 254, 254, 256, 256, 315, 315, 322, 322, 327, 327, 341, 341, 363, 363, 366, 366, 367, 367, 398, 398, 418, 418, 427, 427, 443, 443, 457, 457, 501, 501, 574, 574, 599, 599, 681, 681, 691, 691, 756, 756, 799, 799, 911, 911, 919, 919, 1173, 1173, 1256, 1256, 1275, 1275, 1301, 1301], "q = (0, 1/2, 1/2)": [151, 151, 170, 170, 196, 196, 200, 200, 245, 245, 263, 263, 266, 266, 276, 276, 282, 282, 307, 307, 329, 329, 343, 343, 356, 356, 373, 373, 388, 388, 392, 392, 407, 407, 416, 416, 450, 450, 456, 456, 504, 504, 583, 583, 592, 592, 681, 681, 690, 690, 767, 767, 776, 776, 911, 911, 919, 919, 1203, 1203, 1244, 1244, 1281, 1281, 1295, 1295], "q = (1/2, 1/2, 0)": [152, 152, 217, 217, 218, 218, 223, 223, 238, 238, 243, 243, 275, 275, 290, 290, 300, 300, 311, 311, 334, 334, 340, 340, 349, 349, 349, 349, 376, 376, 406, 406, 407, 407, 422, 422, 426, 426, 448, 448, 467, 467, 596, 596, 606, 606, 639, 639, 667, 667, 753, 753, 778, 778, 917, 917, 922, 922, 1208, 1208, 1215, 1215, 1326, 1326, 1353, 1353], "q = (1/2, 1/2, 1/2)": [167, 167, 209, 209, 222, 222, 237, 237, 240, 240, 242, 242, 266, 266, 288, 288, 298, 298, 311, 311, 318, 318, 325, 325, 359, 359, 370, 370, 384, 384, 391, 391, 409, 409, 417, 417, 428, 428, 446, 446, 472, 472, 596, 596, 606, 606, 640, 640, 667, 667, 753, 753, 779, 779, 916, 916, 921, 921, 1207, 1207, 1214, 1214, 1326, 1326, 1353, 1353], "q = (1/2, 0, 0)": [173, 173, 175, 175, 200, 200, 228, 228, 235, 235, 256, 256, 262, 262, 271, 271, 283, 283, 304, 304, 332, 332, 346, 346, 348, 348, 358, 358, 397, 397, 404, 404, 419, 419, 423, 423, 438, 438, 462, 462, 483, 483, 589, 589, 609, 609, 639, 639, 667, 667, 695, 695, 792, 792, 913, 913, 931, 931, 1185, 1185, 1241, 1241, 1298, 1298, 1400, 1400], "q = (1/2, 0, 1/2)": [173, 173, 180, 180, 206, 206, 212, 212, 227, 227, 267, 267, 273, 273, 290, 290, 292, 292, 304, 304, 311, 311, 322, 322, 359, 359, 367, 367, 394, 394, 405, 405, 419, 419, 421, 421, 440, 440, 467, 467, 471, 471, 594, 594, 607, 607, 640, 640, 673, 673, 694, 694, 792, 792, 912, 912, 930, 930, 1201, 1201, 1224, 1224, 1298, 1298, 1400, 1400]}, "dispersion_cm-1": {"(ζ, 0, 0)": {"ζ = 0": [0, 0, 0, 159, 180, 194, 207, 215, 216, 256, 272, 273, 282, 286, 287, 297, 298, 308, 314, 315, 330, 337, 338, 341, 341, 360, 360, 363, 368, 392, 402, 406, 412, 423, 424, 426, 427, 452, 458, 487, 496, 556, 575, 583, 583, 610, 648, 649, 691, 703, 705, 708, 790, 790, 904, 905, 920, 931, 1165, 1189, 1190, 1270, 1287, 1309, 1327, 1421], "ζ = 1/4*": [91, 103, 175, 177, 187, 196, 228, 229, 233, 247, 251, 253, 277, 279, 280, 286, 292, 297, 300, 305, 317, 336, 339, 341, 348, 352, 354, 366, 375, 395, 399, 403, 404, 416, 420, 432, 437, 451, 465, 477, 482, 544, 574, 587, 596, 612, 643, 643, 673, 684, 701, 703, 791, 791, 908, 910, 925, 933, 1175, 1189, 1201, 1283, 1291, 1295, 1352, 1419], "ζ = 1/2": [173, 173, 175, 175, 200, 200, 228, 228, 235, 235, 256, 256, 262, 262, 271, 271, 283, 283, 304, 304, 332, 332, 346, 346, 348, 348, 358, 358, 397, 397, 404, 404, 419, 419, 423, 423, 438, 438, 462, 462, 483, 483, 589, 589, 609, 609, 639, 639, 667, 667, 695, 695, 792, 792, 913, 913, 931, 931, 1185, 1185, 1241, 1241, 1298, 1298, 1400, 1400]}, "(0, ζ, 0)": {"ζ = 0": [0, 0, 0, 155, 183, 194, 207, 215, 216, 256, 272, 273, 280, 282, 286, 297, 298, 308, 314, 315, 326, 330, 337, 341, 360, 360, 363, 368, 374, 402, 406, 412, 413, 423, 424, 424, 429, 452, 453, 482, 487, 502, 556, 583, 583, 610, 648, 676, 691, 699, 705, 790, 790, 811, 904, 906, 920, 931, 1165, 1189, 1190, 1270, 1281, 1287, 1325, 1327], "ζ = 1/4*": [67, 76, 132, 167, 185, 191, 192, 220, 228, 235, 236, 265, 274, 288, 295, 301, 301, 304, 313, 321, 328, 331, 344, 348, 349, 353, 353, 366, 384, 384, 397, 404, 417, 417, 421, 432, 445, 446, 446, 476, 489, 505, 563, 580, 590, 607, 670, 678, 690, 697, 716, 782, 792, 808, 907, 909, 919, 927, 1168, 1179, 1213, 1272, 1278, 1291, 1304, 1316], "ζ = 1/2": [128, 128, 143, 143, 189, 189, 236, 236, 247, 247, 250, 250, 254, 254, 256, 256, 315, 315, 322, 322, 327, 327, 341, 341, 363, 363, 366, 366, 367, 367, 398, 398, 418, 418, 427, 427, 443, 443, 457, 457, 501, 501, 574, 574, 599, 599, 681, 681, 691, 691, 756, 756, 799, 799, 911, 911, 919, 919, 1173, 1173, 1256, 1256, 1275, 1275, 1301, 1301]}, "(0, 0, ζ)": {"ζ = 0": [0, 0, 0, 155, 180, 194, 207, 215, 216, 256, 273, 280, 282, 284, 286, 297, 298, 308, 314, 315, 326, 330, 337, 341, 343, 360, 360, 363, 392, 402, 406, 412, 423, 424, 424, 427, 429, 452, 458, 460, 502, 526, 556, 583, 583, 612, 648, 648, 691, 699, 703, 705, 790, 790, 904, 905, 920, 931, 1165, 1190, 1270, 1281, 1287, 1309, 1327, 1336], "ζ = 1/4*": [44, 54, 91, 129, 152, 204, 208, 233, 237, 256, 261, 270, 279, 287, 291, 298, 299, 309, 314, 315, 324, 325, 337, 337, 339, 341, 360, 363, 393, 401, 404, 416, 420, 427, 427, 430, 433, 456, 460, 470, 492, 519, 561, 580, 587, 608, 648, 648, 693, 700, 703, 703, 790, 790, 904, 905, 922, 929, 1170, 1187, 1272, 1284, 1285, 1305, 1329, 1335], "ζ = 1/2": [87, 87, 106, 106, 168, 168, 234, 234, 253, 253, 257, 257, 285, 285, 294, 294, 304, 304, 311, 311, 320, 320, 333, 333, 336, 336, 361, 361, 402, 402, 404, 404, 427, 427, 429, 429, 446, 446, 473, 473, 500, 500, 571, 571, 598, 598, 648, 648, 698, 698, 701, 701, 790, 790, 904, 904, 925, 925, 1179, 1179, 1278, 1278, 1295, 1295, 1332, 1332]}}, "density_of_states": {"bin_width_cm-1": 100, "percent_of_modes": [1, 7, 19, 21, 16, 5, 9, 6, 0, 6, 0, 3, 6, 4, 0]}, "mean_frequency_cm-1": 537, "mean_frequency_by_element_cm-1": {"Mg": 326, "B": 896, "O": 523}, "debye_temperature_of_the_mean_frequency_K": 1030, "widest_gap_cm-1": 232, "branch_groups": [{"branches": 46, "range_cm-1": [0, 612], "kinetic_energy_percent": {"O": 55, "Mg": 39}}, {"branches": 8, "range_cm-1": [638, 811], "kinetic_energy_percent": {"O": 60, "B": 38}}, {"branches": 4, "range_cm-1": [904, 933], "kinetic_energy_percent": {"O": 98}}, {"branches": 8, "range_cm-1": [1165, 1421], "kinetic_energy_percent": {"B": 73, "O": 26}}], "zero_point_energy_meV_per_atom": 99.9, "vibrational_free_energy_meV_per_atom": {"50 K": 100, "100 K": 99, "200 K": 95, "298 K": 85, "600 K": 25, "1000 K": -105}, "vibrational_entropy_J_per_K_mol_atoms": {"50 K": 0.2, "100 K": 1.6, "200 K": 6.9, "298 K": 12.3, "600 K": 25.3, "1000 K": 36.8}, "isochoric_heat_capacity_J_per_K_mol_atoms": {"50 K": 0.7, "100 K": 4.2, "200 K": 11.3, "298 K": 15.5, "600 K": 21.2, "1000 K": 23.4}, "isochoric_specific_heat_at_298_K_J_per_g_K": 0.897, "mean_on_site_force_constant_N_per_m": {"Mg": 172, "B": 615, "O": 335}, "rms_displacement_along_one_axis_at_298_K_Å": {"Mg": 0.071, "B": 0.066, "O": 0.07}, "rms_displacement_along_one_axis_at_0_K_Å": {"Mg": 0.05, "B": 0.051, "O": 0.052}, "rms_displacement_by_axis_at_298_K_Å": {"Mg": {"a": 0.07, "b": 0.07, "c": 0.073}, "B": {"a": 0.061, "b": 0.07, "c": 0.067}, "O": {"a": 0.065, "b": 0.077, "c": 0.069}}}, "structure": {"cell": {"a": 4.499, "b": 5.39, "c": 8.411}, "sites": [["Mg", "2a", 0, 0, 0], ["Mg", "4f", 0, 0.5, 0.1867], ["B", "4g", 0.4539, 0.2555, 0], ["O", "4g", 0.2508, 0.6793, 0], ["O", "8h", 0.2019, 0.7044, 0.3609]], "relaxed_in": "r²SCAN", "starting_structure": "a measured one from the Crystallography Open Database"}, "ground_state": {"method": "r²SCAN", "program": "dft", "energy_above_hull_meV_per_atom": 0, "magnetic_order": "none"}, "notes_on_the_results": {"notes": ["The zone's boundary is listed only where a wave doubles the cell. The softest mode there has 51% of its kinetic energy on O, 38% on Mg and 11% on B, and moves the atoms mostly along b."]}, "run_times": {"this_property": ["r²SCAN single point, 25 runs (22 atoms, 64 k-points): 13 to 27 s each on 4 vCPUs (AMD EPYC), summing to 9.5 min.", "r²SCAN single point, 67 runs (44 atoms, 32 k-points): 11 to 22 s each on 16 vCPUs (AMD EPYC), summing to 19 min.", "r²SCAN DFPT permittivity and Born charges with their ground state (22 atoms, 48 k-points, further k-points of its own for the field's response): 13 s on 16 vCPUs (AMD EPYC).", "phonopy, phonon spectrum and thermal properties from given force constants (22 atoms): 4 s on 4 vCPUs (AMD EPYC).", "phonopy, phonon density of states from given force constants (22 atoms): 3 s on 4 vCPUs (AMD EPYC).", "phonopy, phonon dispersion from given force constants (22 atoms): 2 s on 4 vCPUs (AMD EPYC).", "Together these used 5.7 vCPU-hours."]}}